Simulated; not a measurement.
{"material": "amorphous SiO₂/largely crystalline HfO₂ with an oxide layer of 50% Lu and 50% Pa", "family": "dipole layers between amorphous silica and largely crystalline hafnia", "design": {"dopant": "Lu", "codopant": "Pa", "share": 50}, "added_cations_1e14_per_cm2": {"Lu": 3.63, "Pa": 3.63}, "method": "Learned potentials made this structure. NEP89 quenched the two films, and PET-MAD relaxed them, and then, with every mass set to 25 u, melted the middle of the stack at 5000 K, held it at 3200 K for 4.5 ps, cooled it to 1400 K in 9 ps and then to 100 K, and relaxed it. r²SCAN at 500 eV (PAW, Γ point, dipole correction) then relaxed it for up to 12 steps, towards 0.12 eV/Å. Atoms tagged 0 stayed where the potentials put them, and those tagged 2 moved as one body. The undoped stacks' and crystalline oxides' values were calculated beforehand in the DFT code, with the same PAW files. A threshold shift is the vacuum step of a blank, which is the same stack with a layer of HfO₂, less this stack's.", "check_against_measurements": "This method missed its check: for six elements, differences between mean shifts were 0.32 V off, where 0.25 was allowed and predicting no change gives 0.44. That supports a large change's direction, and not its size. The other quantities are unchecked. No measured shift was compared for Lu. No measured shift was compared for Pa.", "limits": "There is no silicon channel, gate metal or fixed charge, and the layer was put at the interface by hand. The potentials have no explicit long-range electrostatics. PET-MAD's energies favour large dipoles more than r²SCAN's do, so it probably exaggerates differences between layers. The slab's free faces can set its gap. The melt's height is fixed by an assumed volume for each oxide, which the added thickness mostly repeats.", "note": "This is one small glass. Its step scatters from glass to glass by 0.6 to 1.2 V, depending on the layer, so only the mean of many is a prediction. A state's shares are as the DFT code divides it among the atoms, and another division would give other shares.", "zero_of_the_shifts": "The blank only adds HfO₂ to HfO₂, which should shift nothing, yet its vacuum step lies 0.26 ± 0.05 V from that of the stack with no layer, for an unknown cause. So the zero of these shifts is unsure by about that much, and those from the blank were mostly more negative than the measured ones.", "threshold_shift_of_all_cells_V": {"mean": 0.011, "standard_error": 0.061, "cells": 128, "mean_from_the_stack_with_no_layer": 0.276}, "r2SCAN": {"vacuum_step_hafnia_less_silica_eV": -2.707, "slab_gap_eV": 2.669, "highest_filled_state_shares": {"O": 0.91, "Si": 0.03, "Hf": 0.0, "Lu": 0.07, "Pa": 0.0}, "lowest_empty_state_shares": {"O": 0.11, "Si": 0.0, "Hf": 0.01, "Lu": 0.0, "Pa": 0.87}, "threshold_shift_V": 1.605, "largest_force_left_eV_per_angstrom": 0.075, "dopants": {"Lu": {"effective_coordination_number": 4.93, "oxygen_bond_angstrom": 2.17, "share_of_its_oxygens_on_Si": 0.63, "share_of_its_oxygens_on_Hf": 0.47}, "Pa": {"effective_coordination_number": 5.79, "oxygen_bond_angstrom": 2.2, "share_of_its_oxygens_on_Si": 0.19, "share_of_its_oxygens_on_Hf": 0.71}}, "Si_O_Si_bridges": 38, "oxygens_on_one_Si": 20, "O_O_bonds": 0}, "structure_from_the_learned_potentials": {"cell_angstrom": [10.5, 10.5, 29.0], "elements": "O Si O Si O O Si Si O Si O Si O O O O Si O O O O Si Si O O O Si O O O O O Si O O O O Si O O O O Si O O Si Si Si O O O Si O O Si O O O O O O Si Si O O O O O Si Si Si Si O O O O O Hf O Hf O Hf O O O O Hf O O O Hf O O O Hf Hf O O O O O Hf O O O Hf O O O O O Hf Hf Hf Hf Hf Hf O O Hf O O O O Hf Hf O Hf O O Hf O Hf O O O O Hf Hf Hf O O O O O Lu Pa Pa Pa O O O O O Lu O O Lu O Pa O O O O Lu O O O", "tags": "110001111000001110101000011001101010100010010100000011001001111111111100121211121111221212211211111221221222122112122122212212122222111122121211111111111111111111111111", "positions_angstrom": [[3.571, 10.242, 10.375], [6.994, 5.938, 16.496], [5.775, 4.204, 5.276], [0.482, 7.724, 5.919], [7.397, 4.171, 7.286], [2.356, 3.5, 9.602], [3.769, 0.749, 11.687], [0.904, 8.364, 11.99], [7.349, 8.45, 18.209], [7.151, 4.893, 5.839], [1.87, 5.605, 8.154], [2.647, 4.184, 8.165], [4.549, 8.046, 6.177], [10.038, 4.964, 7.151], [7.112, 2.494, 9.416], [6.1, 6.359, 10.754], [4.966, 6.316, 9.611], [0.224, 9.252, 5.375], [7.783, 7.866, 9.645], [6.677, 8.81, 7.29], [4.364, 4.844, 9.966], [1.114, 0.074, 5.827], [10.056, 5.0, 5.519], [2.691, 8.866, 8.08], [0.391, 0.531, 7.196], [3.36, 5.98, 14.637], [3.368, 3.812, 10.803], [0.072, 7.45, 7.495], [1.223, 1.496, 5.046], [10.1, 5.773, 9.58], [7.284, 9.791, 13.575], [8.544, 4.627, 5.015], [2.968, 8.849, 9.708], [0.797, 4.043, 5.039], [3.821, 2.337, 11.286], [3.434, 2.932, 5.33], [6.943, 10.415, 9.362], [5.918, 7.465, 6.808], [4.088, 4.281, 7.429], [10.306, 6.548, 5.037], [2.776, 0.384, 12.909], [8.363, 1.619, 7.381], [0.286, 5.98, 8.175], [9.125, 4.089, 12.816], [2.669, 10.062, 5.881], [9.158, 4.148, 19.269], [9.507, 0.617, 8.003], [7.537, 9.067, 8.636], [5.611, 6.534, 8.1], [2.092, 7.518, 5.867], [8.942, 9.605, 8.108], [4.738, 3.371, 6.233], [0.106, 2.293, 14.072], [9.413, 1.114, 9.578], [7.131, 2.637, 7.77], [1.788, 3.089, 7.293], [5.701, 6.863, 16.175], [5.706, 2.26, 7.003], [6.842, 6.506, 5.871], [0.599, 10.421, 15.005], [6.22, 8.916, 11.44], [7.827, 1.139, 10.015], [7.073, 7.597, 11.101], [5.578, 8.122, 20.017], [2.742, 4.642, 12.024], [3.939, 7.545, 9.916], [8.098, 7.113, 12.185], [1.594, 8.593, 10.527], [6.599, 10.28, 12.226], [9.92, 3.78, 14.151], [1.808, 2.898, 5.655], [3.081, 8.616, 6.515], [3.511, 3.293, 19.085], [2.112, 9.082, 23.981], [2.085, 8.444, 16.252], [5.613, 9.08, 23.977], [3.95, 5.711, 18.115], [2.45, 9.57, 17.861], [2.019, 8.138, 19.515], [3.863, 2.683, 23.543], [7.877, 3.397, 18.532], [3.846, 7.023, 19.745], [4.119, 8.292, 18.002], [9.369, 3.861, 15.706], [3.866, 4.152, 22.152], [7.365, 4.151, 22.161], [4.041, 1.569, 19.931], [2.121, 6.639, 23.926], [8.705, 9.344, 15.657], [0.362, 4.155, 22.165], [7.362, 2.678, 23.548], [9.342, 1.24, 16.809], [5.736, 0.307, 20.298], [9.112, 6.638, 23.933], [2.011, 4.383, 18.207], [0.378, 1.282, 19.852], [0.623, 10.41, 18.246], [7.202, 5.913, 18.168], [2.021, 5.576, 20.115], [2.116, 3.831, 23.973], [7.367, 1.426, 21.962], [3.579, 7.0, 16.271], [3.871, 6.681, 21.967], [0.355, 1.429, 21.967], [10.323, 4.903, 18.38], [5.615, 5.27, 22.449], [0.36, 9.401, 22.167], [7.366, 6.679, 21.97], [2.692, 0.463, 16.25], [3.861, 9.4, 22.16], [9.111, 3.83, 23.981], [0.336, 6.975, 19.64], [2.013, 5.937, 13.274], [3.864, 7.932, 23.554], [2.603, 9.697, 14.548], [0.362, 7.934, 23.561], [9.113, 5.271, 22.457], [2.195, 0.576, 20.361], [5.614, 1.387, 23.913], [7.363, 7.931, 23.557], [3.862, 1.426, 21.961], [9.128, 0.294, 20.285], [7.365, 9.398, 22.163], [5.614, 6.636, 23.927], [5.735, 9.714, 18.453], [0.361, 2.683, 23.551], [0.481, 6.77, 12.06], [5.614, 0.014, 22.444], [0.365, 6.681, 21.975], [9.111, 9.082, 23.985], [2.111, 0.018, 22.45], [5.61, 3.829, 23.974], [7.364, 7.109, 19.848], [9.173, 7.966, 20.118], [3.964, 0.285, 18.446], [8.859, 5.396, 20.284], [2.111, 1.391, 23.918], [9.111, 0.018, 22.451], [7.572, 1.726, 19.954], [2.116, 5.271, 22.451], [1.779, 5.995, 17.015], [9.109, 1.388, 23.924], [9.452, 2.843, 20.202], [5.561, 5.574, 20.267], [10.218, 7.602, 17.778], [9.334, 5.638, 11.461], [5.563, 4.193, 18.518], [9.134, 9.52, 17.595], [0.925, 1.769, 16.129], [5.805, 2.788, 20.149], [5.241, 0.582, 12.341], [6.547, 4.396, 16.3], [7.789, 1.718, 14.489], [6.097, 10.245, 16.495], [9.343, 0.17, 13.762], [2.079, 3.432, 16.39], [0.538, 5.074, 14.324], [6.493, 8.694, 15.199], [8.244, 6.594, 15.767], [7.295, 2.036, 16.301], [4.285, 8.684, 14.94], [5.51, 2.398, 17.413], [2.06, 8.133, 13.197], [7.748, 0.817, 11.607], [10.21, 5.861, 16.297], [10.314, 9.437, 12.371], [0.972, 2.576, 18.496], [7.403, 0.614, 18.35]]}, "structure_after_r2SCAN": {"cell_angstrom": [10.5, 10.5, 29.0], "elements": "O Si O Si O O Si Si O Si O Si O O O O Si O O O O Si Si O O O Si O O O O O Si O O O O Si O O O O Si O O Si Si Si O O O Si O O Si O O O O O O Si Si O O O O O Si Si Si Si O O O O O Hf O Hf O Hf O O O O Hf O O O Hf O O O Hf Hf O O O O O Hf O O O Hf O O O O O Hf Hf Hf Hf Hf Hf O O Hf O O O O Hf Hf O Hf O O Hf O Hf O O O O Hf Hf Hf O O O O O Lu Pa Pa Pa O O O O O Lu O O Lu O Pa O O O O Lu O O O", "tags": "110001111000001110101000011001101010100010010100000011001001111111111100121211121111221212211211111221221222122112122122212212122222111122121211111111111111111111111111", "positions_angstrom": [[3.83, 10.173, 10.343], [7.691, 5.987, 16.518], [5.775, 4.204, 5.276], [0.482, 7.724, 5.919], [7.397, 4.171, 7.286], [2.48, 3.532, 9.64], [4.047, 0.695, 11.635], [1.252, 8.37, 12.094], [8.022, 8.601, 18.148], [7.151, 4.893, 5.839], [1.87, 5.605, 8.154], [2.647, 4.184, 8.165], [4.549, 8.046, 6.177], [10.038, 4.964, 7.151], [7.11, 2.498, 9.41], [6.122, 6.436, 10.837], [5.06, 6.308, 9.628], [0.224, 9.252, 5.375], [7.801, 7.839, 9.607], [6.677, 8.81, 7.29], [4.59, 4.782, 9.936], [1.114, 0.074, 5.827], [10.056, 5.0, 5.519], [2.691, 8.866, 8.08], [0.391, 0.531, 7.196], [3.971, 6.116, 14.566], [3.619, 3.746, 10.755], [0.072, 7.45, 7.495], [1.223, 1.496, 5.046], [10.16, 5.782, 9.612], [7.723, 9.964, 13.644], [8.544, 4.627, 5.015], [3.083, 8.843, 9.686], [0.797, 4.043, 5.039], [4.112, 2.256, 11.154], [3.434, 2.932, 5.33], [6.968, 10.401, 9.412], [5.918, 7.465, 6.808], [4.088, 4.281, 7.429], [10.306, 6.548, 5.037], [3.025, 0.388, 12.856], [8.363, 1.619, 7.381], [0.286, 5.98, 8.175], [9.643, 4.123, 13.089], [2.669, 10.062, 5.881], [9.956, 4.36, 19.371], [9.507, 0.617, 8.003], [7.537, 9.067, 8.636], [5.611, 6.534, 8.1], [2.092, 7.518, 5.867], [8.942, 9.605, 8.108], [4.738, 3.371, 6.233], [0.811, 2.374, 14.221], [9.44, 1.136, 9.56], [7.131, 2.637, 7.77], [1.788, 3.089, 7.293], [6.422, 6.908, 16.104], [5.706, 2.26, 7.003], [6.842, 6.506, 5.871], [1.237, 10.466, 15.134], [6.568, 8.899, 11.629], [7.855, 1.158, 9.996], [7.256, 7.541, 11.114], [6.332, 8.404, 20.045], [3.097, 4.544, 12.06], [3.956, 7.479, 9.919], [8.338, 6.982, 12.115], [1.744, 8.697, 10.587], [6.904, 10.318, 12.312], [10.584, 3.836, 14.319], [1.808, 2.898, 5.655], [3.081, 8.616, 6.515], [4.278, 3.493, 19.174], [2.934, 9.399, 24.04], [2.774, 8.508, 16.254], [6.434, 9.397, 24.036], [4.74, 5.856, 18.183], [3.193, 9.676, 17.818], [2.783, 8.333, 19.52], [4.685, 2.999, 23.602], [8.666, 3.609, 18.651], [4.6, 7.24, 19.747], [4.888, 8.431, 17.968], [10.169, 3.896, 15.923], [4.687, 4.469, 22.211], [8.187, 4.468, 22.22], [4.841, 1.777, 19.965], [2.943, 6.956, 23.984], [9.268, 9.43, 15.775], [1.184, 4.472, 22.223], [8.184, 2.995, 23.606], [10.044, 1.281, 16.852], [6.558, 0.589, 20.33], [9.934, 6.955, 23.991], [2.79, 4.502, 18.206], [1.164, 1.485, 19.914], [1.393, 10.567, 18.321], [7.9, 6.081, 18.199], [2.828, 5.832, 20.181], [2.938, 4.147, 24.032], [8.188, 1.742, 22.02], [4.29, 7.09, 16.208], [4.693, 6.997, 22.025], [1.177, 1.746, 22.025], [11.133, 5.102, 18.48], [6.437, 5.586, 22.508], [1.182, 9.717, 22.226], [8.187, 6.995, 22.029], [3.368, 0.571, 16.248], [4.683, 9.717, 22.219], [9.932, 4.146, 24.04], [1.118, 7.147, 19.661], [2.575, 5.981, 13.242], [4.686, 8.248, 23.612], [3.143, 9.748, 14.52], [1.184, 8.25, 23.619], [9.934, 5.587, 22.515], [2.994, 0.882, 20.451], [6.436, 1.703, 23.972], [8.185, 8.247, 23.616], [4.683, 1.742, 22.02], [9.913, 0.554, 20.375], [8.187, 9.714, 22.221], [6.436, 6.953, 23.985], [6.474, 9.947, 18.51], [1.183, 2.999, 23.61], [0.915, 6.753, 12.138], [6.435, 0.331, 22.502], [1.186, 6.998, 22.034], [9.932, 9.398, 24.044], [2.933, 0.334, 22.508], [6.432, 4.145, 24.032], [8.088, 7.341, 19.848], [9.93, 8.237, 19.982], [4.653, 0.381, 18.569], [9.663, 5.662, 20.328], [2.933, 1.707, 23.976], [9.933, 0.334, 22.509], [8.309, 1.932, 19.994], [2.938, 5.588, 22.51], [2.568, 6.101, 17.037], [9.931, 1.704, 23.983], [10.262, 3.076, 20.306], [6.38, 5.886, 20.337], [11.03, 7.75, 17.766], [9.73, 5.596, 11.588], [6.327, 4.396, 18.705], [9.899, 9.607, 17.701], [1.613, 1.872, 16.24], [6.595, 3.117, 20.389], [5.463, 0.503, 12.427], [7.191, 4.418, 16.478], [8.433, 1.834, 14.644], [6.75, 10.564, 16.54], [9.898, 0.2, 13.999], [2.85, 3.519, 16.439], [1.194, 5.138, 14.405], [7.075, 8.886, 15.305], [8.99, 6.532, 15.802], [7.943, 2.088, 16.455], [4.908, 8.811, 14.956], [6.389, 2.377, 17.947], [2.51, 8.182, 13.217], [7.866, 0.931, 11.592], [10.974, 5.969, 16.348], [10.632, 9.356, 12.607], [1.687, 2.744, 18.506], [8.26, 0.659, 18.447]]}, "run_times": ["melt and quench of 2 cells with the learned potential PET-MAD, 64 runs (168 atoms): 2,762 to 5,632 s each on 4 vCPUs (AMD EPYC, Intel Xeon).", "r²SCAN relaxation, 128 runs (168 atoms): 359 to 2,607 s each on 16 vCPUs (AMD EPYC, Intel Xeon).", "HSE06 single point, 4 runs (168 atoms): 468 to 1,078 s each on 16 vCPUs (AMD EPYC, Intel Xeon)."]}